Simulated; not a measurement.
{"defect": "interstitial O", "place": "1.0 Å into the amorphous InGaZn₄O₇ from interface 2, amorphous InGaZn₄O₇ over amorphous HfO₂", "stack": "amorphous HfO₂ on amorphous InGaZn₄O₇", "series": ["interstitial O in a stack of amorphous HfO₂ on amorphous InGaZn₄O₇, by its depth at interface 2, amorphous InGaZn₄O₇ over amorphous HfO₂", "an interstitial at one place by the interface (at atom O188) in a stack of amorphous HfO₂ on amorphous InGaZn₄O₇, by its element"], "model": "The clean cell has 263 atoms and is 11.0 × 11.0 Å in the plane. It repeats 14 Å of amorphous InGaZn₄O₇ and 12 Å of amorphous HfO₂, with no vacuum. The periodic stack has 14 Å of amorphous InGaZn₄O₇ and 12 Å of amorphous HfO₂, with two abrupt interfaces and no hydrogen. Both glasses were melted and quenched together, with walls to keep their cations from mixing, on the learned potential NEP89, and then annealed on the learned potential PET-MAD, while a restraint kept the layers from polarising along the normal. This one was chosen from 10 that r²SCAN relaxed, by their energies, gaps, built-in fields and odd coordinations. r²SCAN aged it by keeping whichever of 560 local disturbances lowered it, and relaxed its atoms and its period at a fixed area. It is one model of many possible local structures.", "method": "Plane-wave PAW DFT in our DFT code, with waves that fade out about a cutoff of 510 eV and end at 561, the one k-point (¼, ¼, ¼) and 0.01 eV of Gaussian smearing. The meta-GGA r²SCAN and the screened hybrid HSE06 each relaxed all the atoms, at a fixed lattice. The learned potential PET-MAD, which knows no charge, relaxed 120 starts near this site and proposed 32 forms. Rough neutral single points, and then the relaxed states' orbitals, suggested which charges could be stable with the Fermi level between about -0.2 and 4.1 eV on HSE06's scale below. No charge past ±4 was tried, nor past ±2 in a cell that differs from the clean one only by an O atom or an added H. r²SCAN relaxed the likeliest forms, and some that were built by rule, with the charge +2, +1, 0, −1 or −2. In each charge that it held, it also relaxed any new form among the lowest two that another learned potential found from those forms and 32 or more distortions. That search had two rounds, whose starts and forms are counted together, repeats included. The second had more and other distortions, and handed up to twice as many forms to r²SCAN. HSE06 relaxed the lowest of them and further starts, with the charge +2, +1, 0, −1 or −2. Each charge's lowest state was then solved again, in every functional, with a free spin and a search for lower electronic states. A charge counts only if it stays at the defect. Its periodic images are removed by this study's own solution of Komsa and Pasquarello's model, with a Gaussian charge and a fitted dipole between layers of calculated permittivity, lined up at the far atoms. As a check, HSE06 relaxed each state again in a cell of twice the area, without that search. A layer's band edges are calculated apart, in the same functional on a k-mesh, and lined up by the potential at its inner atoms. They are the bulk material's, and lack a thin layer's confinement, though a monolayer's are those of the lone sheet. A crystal's have r²SCAN's shift from spin–orbit coupling, which nothing else has, and a glass's lie in the tails of its bands. No energy has vibrations or temperature.", "known_errors": "Against 10 measured levels of dangling bonds at Si and SiC under SiO₂, HSE06 was 0.58 eV off on average (28% of the gap). That failed our check, as it did no better between like cases than predicting no change. On Si its +1/0 levels were on average 0.31 eV too low (28%), and its 0/−1 levels 0.13 eV too high (12%). On SiC those of a C adatom over a second-layer C, which may not be the measured centre, were 2.01 eV too high (62%). Against 46 measured levels of main-group defects in bulk crystals, placed in the middle of such stacks' channels, HSE06 gave a value for 43, and was 0.13 eV off on average (7% of the gap). That missed our marks, but beat predicting no change between like cases. Against 24 measured levels of transition metals placed likewise, HSE06 was 0.18 eV off on average (13% of the gap). That passed our check. Against 9 measured levels in insulators, which are less surely assigned, HSE06 gave a value for 7, and was 0.54 eV off on average (8% of the insulator's calculated gap), mostly too low. That missed our marks, but beat predicting no change between like cases. Against 36 measured valence offsets at insulators, HSE06 was 0.73 eV off on average (36% of their size), mostly too low. That missed our marks, but beat predicting no change between like cases. HSE06's isotropic hyperfine couplings were a median of 22% from 9 measured ones. That missed our marks, but beat predicting no change between like cases. A 4×4 k-mesh moved r²SCAN's formation energies of seven defects by up to 0.03 eV (about 1%) in a stack on Si that is 12 Å wide, and a Si vacancy's by 0.18 eV (about 5%) in one of 11 Å. The search for forms had one round unless the method says two, and it can miss a lower one, above all in a glass. After one round, a harder search put some charge over 0.1 eV lower in r²SCAN in 18 of 70 random defects, by 0.55 eV on average (19% of those formation energies) and up to 1.3. After two, a third round did so in 8 of 50 others, by 0.47 eV on average (23% of those formation energies) and up to 1.0. A state with fewer than two unpaired electrons had our DFT code's light search for lower electronic states, and its standard one lowered none of 180 such states. In 139 defects, VASP's r²SCAN levels on the same structures differed by 0.02 eV on average (0.8% of the first layer's HSE06 gap).", "notes": ["In HSE06 these atoms have left their sites in the clean stack, by up to 1.6 Å: in charge −2, O120. The energies and levels of such a charge include that rearrangement.", "In HSE06's charge 0 the added atom has pushed one of the stack's own over 2 Å away. The place given is the added atom's, and the trap may lie several Å from it.", "In HSE06's charge −1 and −2 the atoms that have moved or rebonded reach nearly or right across the cell, so that form may need its own periodic images. ", "A level within about 1 eV of an edge of amorphous InGaZn₄O₇ may be that of a carrier which the glass traps by itself, beside the defect.", "In charge −1 it lies 0.4 Å into the amorphous HfO₂ from interface 2, amorphous InGaZn₄O₇ over amorphous HfO₂.", "In charge −2 it lies 0.5 Å into the amorphous HfO₂ from interface 2, amorphous InGaZn₄O₇ over amorphous HfO₂.", "At a level outside the gap of amorphous InGaZn₄O₇, one of the two charges would in time give its carrier to those bands. It stays at the defect here, since this thin cell's gap is wider or its own atoms hold it."], "conventions": "Edges, levels and orbitals count from each functional's own valence edge of amorphous InGaZn₄O₇, where that layer comes nearest to the defect. A formation energy has the Fermi level there, and exchanges atoms with O₂ molecules. Atoms keep their numbers in the clean stack. The near atoms' places count from the defect's centre, with z across the layers. Each is at its periodic image nearest that, so a bond may cross the cell's edge. An IAO charge is an atom's charge in our DFT code's intrinsic atomic orbitals. A distortion includes any shift of whole layers against each other, which so small a cell can exaggerate.", "band_edges_eV": {"HSE06": {"amorphous InGaZn₄O₇": {"valence": 0.0, "conduction": 2.47}, "amorphous HfO₂": {"valence": -0.02, "conduction": 5.53}}, "HISS": {"amorphous InGaZn₄O₇": {"valence": 0.0, "conduction": 3.4}, "amorphous HfO₂": {"valence": -0.05, "conduction": 6.3}}, "TASK": {"amorphous InGaZn₄O₇": {"valence": 0.0, "conduction": 2.25}, "amorphous HfO₂": {"valence": -0.2, "conduction": 5.12}}, "r²SCAN": {"amorphous InGaZn₄O₇": {"valence": 0.0, "conduction": 1.32}, "amorphous HfO₂": {"valence": -0.13, "conduction": 4.31}}}, "lowest held charges as the Fermi level rises through the gap of amorphous InGaZn₄O₇": {"HSE06": ["+2", "0", "−2"], "HISS": ["+2", "0", "−2"], "TASK": ["+2", "0", "−2"], "r²SCAN": ["+2", "0", "−2"]}, "charge_transition_levels": [{"charges": "+2/+1", "eV": {"HSE06": 1.46, "HISS": 1.89, "TASK": 0.21, "r²SCAN": 0.44}, "against amorphous InGaZn₄O₇": {"in the gap": ["HSE06", "HISS", "TASK", "r²SCAN"]}, "in_HSE06": {"both_charges_can_be_the_lowest": false, "mass_weighted_distortion_angstrom_root_u": 14.0, "note": "The two charges differ in their bonds, so the distortion and any relaxation energy include that rebonding, which may have a barrier.", "from the edges of amorphous InGaZn₄O₇, eV": {"over_valence": 1.46, "under_conduction": 1.01}, "from the edges of amorphous HfO₂, eV": {"over_valence": 1.48, "under_conduction": 4.07}, "eV in a cell of twice the area": 1.53}}, {"charges": "+2/0", "eV": {"HSE06": 1.05, "HISS": 1.42, "TASK": 0.07, "r²SCAN": 0.15}, "against amorphous InGaZn₄O₇": {"in the gap": ["HSE06", "HISS", "TASK", "r²SCAN"]}, "in_HSE06": {"both_charges_can_be_the_lowest": true, "mass_weighted_distortion_angstrom_root_u": 22.5, "note": "The two charges differ in their bonds, so the distortion and any relaxation energy include that rebonding, which may have a barrier.", "from the edges of amorphous InGaZn₄O₇, eV": {"over_valence": 1.05, "under_conduction": 1.42}, "from the edges of amorphous HfO₂, eV": {"over_valence": 1.07, "under_conduction": 4.48}, "eV in a cell of twice the area": 1.09}}, {"charges": "+1/0", "eV": {"HSE06": 0.64, "HISS": 0.95, "TASK": -0.06, "r²SCAN": -0.14}, "against amorphous InGaZn₄O₇": {"in the gap": ["HSE06", "HISS"], "under the valence edge": ["TASK", "r²SCAN"]}, "in_HSE06": {"both_charges_can_be_the_lowest": false, "mass_weighted_distortion_angstrom_root_u": 18.6, "note": "The two charges differ in their bonds, so the distortion and any relaxation energy include that rebonding, which may have a barrier.", "from the edges of amorphous InGaZn₄O₇, eV": {"over_valence": 0.64, "under_conduction": 1.83}, "from the edges of amorphous HfO₂, eV": {"over_valence": 0.66, "under_conduction": 4.89}, "at the fixed atoms of charge +1": {"vertical_level_eV": 3.06, "relaxation_energy_eV": 2.42}, "eV in a cell of twice the area": 0.65}}, {"charges": "0/−1", "eV": {"HSE06": 2.62, "HISS": 3.2, "TASK": 1.7, "r²SCAN": 1.34}, "against amorphous InGaZn₄O₇": {"over the conduction edge": ["HSE06", "r²SCAN"], "in the gap": ["HISS", "TASK"]}, "in_HSE06": {"both_charges_can_be_the_lowest": false, "mass_weighted_distortion_angstrom_root_u": 27.2, "note": "The two charges differ in their bonds, so the distortion and any relaxation energy include that rebonding, which may have a barrier.", "from the edges of amorphous InGaZn₄O₇, eV": {"over_valence": 2.62, "under_conduction": -0.14}, "from the edges of amorphous HfO₂, eV": {"over_valence": 2.64, "under_conduction": 2.92}}}, {"charges": "0/−2", "eV": {"HSE06": 2.05, "HISS": 2.52, "TASK": 1.25, "r²SCAN": 1.08}, "against amorphous InGaZn₄O₇": {"in the gap": ["HSE06", "HISS", "TASK", "r²SCAN"]}, "in_HSE06": {"both_charges_can_be_the_lowest": true, "mass_weighted_distortion_angstrom_root_u": 28.6, "note": "The two charges differ in their bonds, so the distortion and any relaxation energy include that rebonding, which may have a barrier.", "from the edges of amorphous InGaZn₄O₇, eV": {"over_valence": 2.05, "under_conduction": 0.42}, "from the edges of amorphous HfO₂, eV": {"over_valence": 2.07, "under_conduction": 3.48}}}, {"charges": "−1/−2", "eV": {"HSE06": 1.49, "HISS": 1.84, "TASK": 0.81, "r²SCAN": 0.82}, "against amorphous InGaZn₄O₇": {"in the gap": ["HSE06", "HISS", "TASK", "r²SCAN"]}, "in_HSE06": {"both_charges_can_be_the_lowest": false, "mass_weighted_distortion_angstrom_root_u": 4.7, "that without the shift of the whole amorphous InGaZn₄O₇ against the rest": 4.1, "from the edges of amorphous InGaZn₄O₇, eV": {"over_valence": 1.49, "under_conduction": 0.98}, "from the edges of amorphous HfO₂, eV": {"over_valence": 1.51, "under_conduction": 4.04}, "at the fixed atoms of charge −1": {"vertical_level_eV": 3.1, "relaxation_energy_eV": 1.61}, "at the fixed atoms of charge −2": {"vertical_level_eV": 0.47, "relaxation_energy_eV": 1.02}}}], "U = E(q+1) + E(q−1) − 2E(q), in eV, by q": {"+1": {"HSE06": -0.82, "HISS": -0.94, "TASK": -0.27, "r²SCAN": -0.59}, "0": {"HSE06": 1.97, "HISS": 2.25, "TASK": 1.76, "r²SCAN": 1.48}, "−1": {"HSE06": -1.12, "HISS": -1.36, "TASK": -0.89, "r²SCAN": -0.52}}, "charge_states": [{"charge": "+2", "formation_energy_eV": {"HSE06": -1.36, "HISS": -2.21, "r²SCAN": 0.33}, "in_HSE06": {"net_spin_moment_mu_B": 0, "atoms": [{"atom": "O264", "bonds_angstrom": {"O197": 1.409, "O188": 1.417}, "bond_angles_degrees": [105.8], "iao_charge": -0.08}, {"atom": "Zn30", "bonds_angstrom": {"O134": 1.847, "O226": 1.879, "O231": 1.884}, "bond_angles_degrees": [104.1, 119.7, 131.7], "iao_charge": 1.48, "iao_charge_in_the_clean_stack": 1.5}, {"atom": "O126", "bonds_angstrom": {"Ga2": 1.832, "In18": 2.065}, "bond_angles_degrees": [121.6], "iao_charge": -0.95, "iao_charge_in_the_clean_stack": -0.95}, {"atom": "Zn42", "bonds_angstrom": {"O198": 1.867, "O193": 1.982, "O259": 1.994}, "bond_angles_degrees": [86.5, 127.4, 145.2], "iao_charge": 1.47, "iao_charge_in_the_clean_stack": 1.48}, {"atom": "O188", "bonds_angstrom": {"O264": 1.417, "Hf180": 2.192, "Hf148": 2.257}, "bond_angles_degrees": [97.3, 113.5, 115.0], "iao_charge": -0.47, "iao_charge_in_the_clean_stack": -0.91}, {"atom": "Zn51", "bonds_angstrom": {"O193": 1.884, "O252": 1.898, "O93": 2.087, "O110": 2.2}, "bond_angles_degrees": [83.7, 96.0, 97.6, 104.1, 111.4, 156.6], "iao_charge": 1.48, "iao_charge_in_the_clean_stack": 1.48}, {"atom": "O197", "bonds_angstrom": {"O264": 1.409, "In18": 2.194, "Hf148": 2.358}, "bond_angles_degrees": [88.0, 93.2, 115.2], "iao_charge": -0.49, "iao_charge_in_the_clean_stack": -1.1}, {"atom": "O226", "bonds_angstrom": {"Zn30": 1.879, "Zn38": 2.005, "Hf148": 2.206, "In18": 2.451}, "bond_angles_degrees": [85.4, 97.1, 98.5, 101.7, 116.9, 149.3], "iao_charge": -1.15, "iao_charge_in_the_clean_stack": -1.25}], "new_bonds_angstrom": {"Ga3–O67": 2.0, "In18–O226": 2.45, "Zn51–O93": 2.09, "Zn51–O110": 2.2, "Zn60–O74": 2.13, "O188–O264": 1.42, "O197–O264": 1.41}, "broken_bonds_angstrom": {"Zn30–O126": 2.87, "Zn42–O188": 2.37, "Zn51–O197": 3.39, "Zn51–O226": 3.16, "Zn58–O197": 2.31, "Zn60–O223": 2.7}, "largest_move_of_a_host_atom_angstrom": {"within 5 Å": 1.25, "beyond": 0.28}, "included_correction_for_periodic_images_eV": 0.16, "near_atoms_angstrom": {"O197": [0.09, -0.08, -0.41], "O264": [-1.09, -0.6, 0.16], "In18": [1.02, 1.57, 0.69], "O188": [-2.14, -0.19, -0.7], "Zn58": [0.88, -2.19, 0.1], "Hf148": [-1.07, 1.53, -1.68], "O226": [-1.36, 2.1, 0.43], "O252": [0.3, 0.76, 2.62], "O257": [2.86, 0.59, -0.05], "Zn51": [-1.36, -0.15, 2.65], "O120": [1.61, -2.08, -1.66], "O223": [1.81, -1.85, 1.72], "O214": [-0.63, 0.1, -3.11], "O90": [-0.52, -3.48, 0.38], "O141": [-1.04, -2.64, -2.21], "O193": [-2.73, -1.27, 1.99], "Hf183": [3.17, -0.79, -1.85], "Hf180": [-2.8, -1.77, -2.07], "O126": [1.09, 3.25, 1.89], "Zn38": [-3.24, 2.01, 1.14], "Zn42": [-4.04, -0.65, 0.64], "Zn30": [-1.23, 3.97, 0.35], "O93": [-2.53, 1.53, 3.03], "O259": [-3.69, -2.38, -0.3], "O110": [-1.57, -1.37, 4.47], "O198": [-4.83, 1.04, 0.51], "O231": [-1.74, 4.87, -1.22], "Ga2": [2.6, 4.29, 2.0], "O134": [-1.31, 5.26, 1.67]}}, "change of HSE06's formation energy in a cell of twice the area, eV": -0.03, "higher_forms_without_the_electronic_search": {"HSE06": [{"eV_higher": 0.19, "net_spin_moment_mu_B": 0, "new_bonds_angstrom": {"Ga3–O67": 2.0, "In18–O226": 2.4, "Zn51–O93": 2.15, "Zn59–O122": 2.28, "Zn60–O74": 2.12, "Hf148–O264": 2.25, "O188–O264": 1.43, "O197–O264": 1.39}, "broken_bonds_angstrom": {"Zn42–O188": 2.48, "Zn51–O226": 3.07, "Zn60–O223": 2.64, "Hf148–O197": 3.18}}], "r²SCAN": [{"eV_higher": 0.19, "net_spin_moment_mu_B": 0, "new_bonds_angstrom": {"In18–O226": 2.41, "Zn51–O93": 2.16, "Zn60–O74": 2.12, "Hf148–O264": 2.27, "O188–O264": 1.49, "O197–O264": 1.41}, "broken_bonds_angstrom": {"Zn42–O188": 2.42, "Zn51–O226": 3.05, "Zn60–O223": 2.62, "Hf148–O197": 3.19}}, {"eV_higher": 0.27, "net_spin_moment_mu_B": 0, "new_bonds_angstrom": {"In18–O226": 2.36, "Zn51–O93": 2.23, "Zn51–O110": 2.28, "Zn58–O264": 2.01, "Zn60–O74": 2.07, "Zn60–O197": 2.12, "Hf148–O264": 2.25, "O188–O264": 1.48, "O197–O223": 1.5}, "broken_bonds_angstrom": {"Zn42–O188": 2.35, "Zn51–O197": 2.38, "Zn51–O226": 3.05, "Zn58–O197": 2.49, "Zn60–O223": 3.07, "Hf148–O197": 4.64}}]}}, {"charge": "+1", "formation_energy_eV": {"HSE06": 0.1, "HISS": -0.32, "r²SCAN": 0.77}, "in_HSE06": {"net_spin_moment_mu_B": 1, "atoms": [{"atom": "O264", "bonds_angstrom": {"O197": 1.307, "Zn58": 2.084, "Zn51": 2.209}, "bond_angles_degrees": [104.2, 112.7, 137.3], "iao_charge": -0.29}, {"atom": "O197", "bonds_angstrom": {"O264": 1.307, "In18": 2.223, "Hf148": 2.349}, "bond_angles_degrees": [94.5, 105.4, 111.2], "iao_charge": -0.3, "iao_charge_in_the_clean_stack": -1.1}, {"atom": "Zn51", "bonds_angstrom": {"O193": 1.891, "O252": 1.987, "O226": 2.117, "O93": 2.184, "O264": 2.209}, "iao_charge": 1.48, "iao_charge_in_the_clean_stack": 1.48}, {"atom": "Zn58", "bonds_angstrom": {"O223": 1.918, "O120": 1.923, "O90": 1.936, "O264": 2.084}, "bond_angles_degrees": [83.8, 92.3, 96.2, 116.8, 117.0, 126.1], "iao_charge": 1.49, "iao_charge_in_the_clean_stack": 1.48}, {"atom": "Zn60", "bonds_angstrom": {"O208": 1.927, "O252": 1.971, "O222": 2.154, "O74": 2.191}, "bond_angles_degrees": [80.5, 99.7, 103.8, 106.3, 107.5, 141.4], "iao_charge": 1.48, "iao_charge_in_the_clean_stack": 1.48}, {"atom": "O223", "bonds_angstrom": {"Zn58": 1.918, "Zn41": 1.933, "In13": 2.081}, "bond_angles_degrees": [104.9, 109.7, 116.9], "iao_charge": -1.22, "iao_charge_in_the_clean_stack": -1.25}], "new_bonds_angstrom": {"Ga3–O67": 2.16, "Zn51–O93": 2.18, "Zn51–O264": 2.21, "Zn58–O264": 2.08, "Zn60–O74": 2.19, "O197–O264": 1.31}, "broken_bonds_angstrom": {"Zn51–O197": 2.97, "Zn58–O197": 2.72, "Zn60–O223": 2.64}, "largest_move_of_a_host_atom_angstrom": {"within 5 Å": 0.8, "beyond": 0.36}, "hirshfeld_spins": {"O264": 0.57, "O197": 0.3}, "hyperfine_couplings_MHz": [{"atom": "O264", "isotope": "O-17", "isotropic": -58.6, "principal_values": [-275.6, 48.5, 51.2]}, {"atom": "O197", "isotope": "O-17", "isotropic": -29.3, "principal_values": [-145.5, 26.7, 31.0]}, {"atom": "O223", "isotope": "O-17", "isotropic": -9.4, "principal_values": [-18.6, -4.9, -4.8]}, {"atom": "O257", "isotope": "O-17", "isotropic": -7.2, "principal_values": [-13.4, -4.3, -4.1]}], "localised_orbitals": [{"eV": 2.51, "spin": "down", "filling": 0.0, "share_on_the_near_atoms": 0.96, "largest_shares": {"O264": 0.54, "O197": 0.28}}], "included_correction_for_periodic_images_eV": 0.04, "near_atoms_angstrom": {"O197": [0.42, 0.05, -0.57], "O264": [-0.11, -0.76, 0.3], "In18": [1.29, 1.71, 0.64], "Zn51": [-1.27, 0.3, 1.86], "O188": [-2.25, -0.21, -0.87], "O226": [-1.38, 1.94, 0.53], "Hf148": [-1.2, 1.4, -1.59], "Zn58": [1.03, -2.49, 0.16], "O252": [0.43, 1.04, 2.57], "O257": [2.99, 0.65, -0.01], "O223": [1.88, -1.82, 1.74], "O214": [-0.67, 0.02, -3.07], "O120": [1.62, -2.21, -1.65], "O193": [-2.5, -1.14, 1.93], "O141": [-1.09, -2.73, -2.2], "O90": [-0.51, -3.63, 0.41], "Hf183": [3.12, -0.82, -1.84], "Zn41": [3.54, -0.94, 1.27], "Zn60": [1.62, -0.05, 3.69], "O93": [-2.56, 1.64, 3.0], "O222": [3.63, 0.26, 3.0], "In13": [2.41, -3.21, 3.19], "O208": [1.64, -1.69, 4.71], "O74": [2.26, 1.46, 5.14]}}, "change of HSE06's formation energy in a cell of twice the area, eV": 0.04, "higher_forms_without_the_electronic_search": {"HSE06": [{"eV_higher": 0.11, "net_spin_moment_mu_B": 1, "new_bonds_angstrom": {"Ga3–O67": 2.1, "In18–O264": 2.37, "Zn30–O263": 2.11, "Zn51–O93": 2.08, "Zn60–O74": 2.18, "Hf148–O264": 2.42, "Hf183–O197": 2.25, "O197–O264": 1.32}, "broken_bonds_angstrom": {"In18–O197": 2.72, "Zn30–O126": 2.74, "Zn51–O197": 4.32, "Zn58–O197": 2.98, "Zn60–O223": 2.67, "Hf147–O229": 2.91}}], "r²SCAN": [{"eV_higher": 0.24, "net_spin_moment_mu_B": 1, "new_bonds_angstrom": {"Zn58–O264": 2.01, "Zn61–O264": 1.97, "O90–O264": 1.37}, "broken_bonds_angstrom": {"Zn58–O90": 2.56, "Zn61–O90": 2.97}}, {"eV_higher": 0.49, "net_spin_moment_mu_B": 1, "new_bonds_angstrom": {"Zn58–O264": 2.16, "Zn61–O264": 2.14, "Hf180–O264": 2.08, "O188–O264": 1.46}}]}}, {"charge": "0", "formation_energy_eV": {"HSE06": 0.74, "HISS": 0.63, "r²SCAN": 0.63}, "in_HSE06": {"net_spin_moment_mu_B": 0, "atoms": [{"atom": "O264", "bonds_angstrom": {"Zn58": 1.967, "In18": 2.057, "Zn51": 2.069, "Hf148": 2.248}, "bond_angles_degrees": [90.8, 97.1, 101.8, 103.1, 112.8, 139.2], "iao_charge": -1.08}, {"atom": "In18", "bonds_angstrom": {"O126": 2.019, "O264": 2.057, "O257": 2.122, "O197": 2.173, "O252": 2.231}, "iao_charge": 1.07, "iao_charge_in_the_clean_stack": 1.07}, {"atom": "O263", "bonds_angstrom": {"O197": 1.451, "Zn30": 2.039, "Hf151": 2.159}, "bond_angles_degrees": [76.4, 112.4, 135.2], "iao_charge": -0.56, "iao_charge_in_the_clean_stack": -0.84}, {"atom": "Zn30", "bonds_angstrom": {"O134": 1.873, "O231": 1.935, "O226": 1.935, "O263": 2.039}, "bond_angles_degrees": [94.2, 94.2, 104.3, 118.6, 121.0, 121.7], "iao_charge": 1.49, "iao_charge_in_the_clean_stack": 1.5}, {"atom": "O126", "bonds_angstrom": {"Ga2": 1.825, "In18": 2.019, "Zn65": 2.038}, "bond_angles_degrees": [93.1, 107.4, 139.1], "iao_charge": -0.97, "iao_charge_in_the_clean_stack": -0.95}, {"atom": "Zn51", "bonds_angstrom": {"O193": 1.89, "O252": 1.968, "O264": 2.069, "O226": 2.207}, "bond_angles_degrees": [75.1, 89.9, 93.2, 116.9, 126.8, 135.2], "iao_charge": 1.48, "iao_charge_in_the_clean_stack": 1.48}, {"atom": "O197", "bonds_angstrom": {"O263": 1.451, "In18": 2.173, "Hf148": 2.272, "Hf151": 2.302}, "bond_angles_degrees": [65.8, 97.5, 104.4, 106.6, 108.5, 158.1], "iao_charge": -0.44, "iao_charge_in_the_clean_stack": -1.1}, {"atom": "Zn58", "bonds_angstrom": {"O120": 1.961, "O90": 1.962, "O264": 1.967, "O223": 2.008}, "bond_angles_degrees": [95.3, 101.7, 105.8, 111.2, 119.4, 124.1], "iao_charge": 1.49, "iao_charge_in_the_clean_stack": 1.48}], "new_bonds_angstrom": {"Ga3–O67": 2.16, "In18–O264": 2.06, "Zn30–O263": 2.04, "Zn51–O264": 2.07, "Zn58–O264": 1.97, "Zn65–O126": 2.04, "Hf148–O264": 2.25, "Hf151–O197": 2.3, "O197–O263": 1.45}, "broken_bonds_angstrom": {"In18–O263": 2.94, "Zn30–O126": 3.62, "Zn51–O197": 4.02, "Zn58–O197": 4.35, "Zn65–O221": 2.92, "O119–Hf171": 3.05, "Hf148–O263": 3.06}, "largest_move_of_a_host_atom_angstrom": {"within 5 Å": 2.56, "beyond": 0.59}, "included_correction_for_periodic_images_eV": -0.01, "near_atoms_angstrom": {"O264": [0.0, 0.0, 0.0], "Zn58": [0.65, -1.85, 0.15], "In18": [1.31, 1.37, 0.79], "Zn51": [-1.25, 0.2, 1.64], "Hf148": [-1.2, 1.27, -1.42], "O188": [-2.38, -0.25, -0.9], "O226": [-1.47, 2.09, 0.53], "O197": [0.8, 2.31, -1.1], "O252": [0.27, 0.88, 2.7], "O120": [1.52, -1.89, -1.61], "O223": [1.77, -1.75, 1.81], "O214": [-0.57, 0.1, -3.05], "O257": [3.06, 0.53, -0.06], "O193": [-2.56, -1.14, 1.88], "O90": [-0.53, -3.41, 0.4], "O141": [-1.1, -2.66, -2.22], "Hf183": [3.18, -0.78, -1.87], "O263": [0.55, 3.71, -0.8], "O126": [1.88, 2.91, 1.98], "Zn30": [-1.14, 3.98, 0.3], "Hf151": [1.01, 3.71, -2.91], "Zn65": [3.0, 2.13, 3.49], "O231": [-2.04, 5.02, -1.06], "O134": [-1.07, 5.13, 1.78], "Ga2": [2.88, 4.43, 1.88]}}, "change of HSE06's formation energy in a cell of twice the area, eV": 0.05, "higher_forms_without_the_electronic_search": {"r²SCAN": [{"eV_higher": 0.28, "net_spin_moment_mu_B": 0, "new_bonds_angstrom": {"In18–O264": 2.2, "Zn30–O263": 2.15, "Zn51–O93": 2.13, "Zn54–O120": 2.1, "Zn58–O264": 2.14, "Hf148–O264": 2.35, "Hf160–O197": 2.47, "Hf180–O214": 2.38, "Hf183–O197": 2.16, "O197–O264": 1.48}, "broken_bonds_angstrom": {"In18–O197": 2.89, "Zn51–O197": 4.36, "Zn54–O255": 2.49, "Zn58–O197": 2.83, "Hf147–O229": 2.94}}, {"eV_higher": 0.37, "net_spin_moment_mu_B": 0, "new_bonds_angstrom": {"In18–O264": 2.11, "Zn30–O263": 2.22, "Zn51–O264": 2.29, "Zn54–O120": 1.98, "Hf148–O264": 2.23, "Hf160–O197": 2.62, "Hf183–O197": 2.2, "O197–O264": 1.45}, "broken_bonds_angstrom": {"In18–O197": 3.04, "Zn51–O197": 3.49, "Zn60–O223": 2.63, "O119–Hf171": 3.06, "Hf148–O197": 3.1}}, {"eV_higher": 0.41, "net_spin_moment_mu_B": 0, "new_bonds_angstrom": {"Zn54–O120": 2.29, "Zn58–O264": 2.01, "O94–Hf153": 2.61, "O120–O264": 1.49, "O133–Hf144": 2.36, "Hf160–O264": 2.31, "Hf183–O264": 2.1}, "broken_bonds_angstrom": {"Zn54–O206": 2.53, "Zn58–O120": 3.0, "O70–Hf153": 2.85, "O119–Hf171": 3.09, "Hf144–O200": 3.04}}, {"eV_higher": 0.7, "net_spin_moment_mu_B": 0, "new_bonds_angstrom": {"Zn57–O264": 2.03, "O88–O141": 1.48, "O141–Hf171": 2.12, "Hf160–O264": 2.05, "Hf180–O264": 2.02}, "broken_bonds_angstrom": {"Zn57–O141": 2.71, "O141–Hf160": 4.22}}, {"eV_higher": 0.78, "net_spin_moment_mu_B": 0, "new_bonds_angstrom": {"Zn58–O264": 1.93, "Zn61–O264": 1.9, "O90–O264": 1.5}, "broken_bonds_angstrom": {"Zn58–O90": 2.44, "Zn61–O90": 3.04}}, {"eV_higher": 0.84, "net_spin_moment_mu_B": 0, "new_bonds_angstrom": {"Zn58–O264": 2.22, "Zn61–O264": 2.15, "Hf180–O264": 2.04, "O188–O264": 1.48}}]}}, {"charge": "−1", "formation_energy_eV": {"HSE06": 3.35, "HISS": 3.83, "r²SCAN": 1.97}, "in_HSE06": {"net_spin_moment_mu_B": 1, "atoms": [{"atom": "O264", "bonds_angstrom": {"Zn58": 1.966, "Hf183": 2.037, "Hf160": 2.149}, "bond_angles_degrees": [102.0, 126.0, 128.3], "iao_charge": -0.66}, {"atom": "O120", "bonds_angstrom": {"Zn54": 1.966, "Hf160": 2.165, "Hf183": 2.311, "Hf144": 2.452}, "bond_angles_degrees": [83.5, 87.1, 90.2, 93.2, 126.8, 139.2], "iao_charge": -0.83, "iao_charge_in_the_clean_stack": -0.94}, {"atom": "Zn54", "bonds_angstrom": {"O120": 1.966, "O255": 1.991, "O99": 2.09, "O260": 2.098, "O69": 2.13}, "iao_charge": 1.53, "iao_charge_in_the_clean_stack": 1.54}, {"atom": "O206", "bonds_angstrom": {"Hf177": 2.036, "Hf160": 2.067, "Hf144": 2.118}, "bond_angles_degrees": [94.8, 112.4, 147.2], "iao_charge": -0.75, "iao_charge_in_the_clean_stack": -0.89}, {"atom": "Zn58", "bonds_angstrom": {"O90": 1.937, "O223": 1.952, "O197": 1.959, "O264": 1.966}, "bond_angles_degrees": [74.5, 104.4, 112.1, 112.7, 116.4, 132.3], "iao_charge": 1.49, "iao_charge_in_the_clean_stack": 1.48}, {"atom": "O70", "bonds_angstrom": {"Hf177": 2.048, "Hf151": 2.126, "Hf157": 2.249}, "bond_angles_degrees": [102.3, 106.2, 143.3], "iao_charge": -0.8, "iao_charge_in_the_clean_stack": -0.83}, {"atom": "Hf153", "bonds_angstrom": {"O115": 2.013, "O194": 2.068, "O69": 2.091, "O184": 2.143, "O200": 2.164, "O224": 2.284, "O94": 2.563}, "iao_charge": 1.55, "iao_charge_in_the_clean_stack": 1.52}, {"atom": "O75", "bonds_angstrom": {"Hf171": 2.01, "Hf163": 2.034, "Hf159": 2.051}, "bond_angles_degrees": [111.6, 111.9, 127.0], "iao_charge": -0.73, "iao_charge_in_the_clean_stack": -0.8}], "new_bonds_angstrom": {"Zn54–O120": 1.97, "Zn58–O264": 1.97, "O82–Hf176": 2.45, "O94–Hf153": 2.56, "O120–Hf144": 2.45, "O133–Hf144": 2.21, "Hf160–O264": 2.15, "Hf171–O227": 2.31, "Hf183–O264": 2.04}, "broken_bonds_angstrom": {"Zn54–O206": 2.96, "Zn58–O120": 3.43, "O70–Hf153": 3.01, "O75–Hf165": 3.19, "O119–Hf171": 3.32, "Hf144–O200": 3.4, "Hf144–O247": 3.16, "Hf160–O227": 3.07}, "largest_move_of_a_host_atom_angstrom": {"within 5 Å": 1.36, "beyond": 0.79}, "hirshfeld_spins": {"O264": 0.53, "O120": 0.3, "O197": 0.08}, "hyperfine_couplings_MHz": [{"atom": "O264", "isotope": "O-17", "isotropic": -45.7, "principal_values": [-238.6, 50.1, 51.4]}, {"atom": "O120", "isotope": "O-17", "isotropic": -84.0, "principal_values": [-192.2, -30.0, -29.8]}, {"atom": "O197", "isotope": "O-17", "isotropic": -26.3, "principal_values": [-56.2, -11.4, -11.2]}, {"atom": "Zn54", "isotope": "Zn-67", "isotropic": 13.0, "principal_values": [9.4, 10.3, 19.1]}], "localised_orbitals": [{"eV": 2.83, "spin": "down", "filling": 0.0, "share_on_the_near_atoms": 0.84, "largest_shares": {"O264": 0.46, "O120": 0.26, "O197": 0.07}}], "included_correction_for_periodic_images_eV": -0.08, "near_atoms_angstrom": {"O197": [0.05, 0.21, 0.07], "Zn58": [0.54, -1.66, 0.4], "Zn51": [-1.2, 0.46, 1.62], "O264": [1.3, -1.22, -1.36], "In18": [1.35, 1.69, 0.62], "Hf148": [-1.07, 1.37, -1.48], "O188": [-2.22, -0.24, -0.92], "O226": [-1.54, 2.19, 0.54], "O252": [0.39, 1.16, 2.67], "O223": [1.76, -1.58, 1.92], "O214": [-0.5, 0.08, -3.02], "O257": [3.08, 0.64, 0.05], "O193": [-2.42, -1.01, 1.8], "O90": [-0.49, -3.3, 0.37], "O141": [-1.02, -2.74, -2.29], "Hf160": [0.47, -1.75, -3.27], "Hf183": [3.25, -0.85, -1.83], "O120": [2.15, -2.8, -2.4], "Hf151": [1.05, 3.67, -2.97], "O206": [1.02, -3.24, -4.58], "O255": [2.87, 4.31, -2.5], "O260": [0.48, -5.26, -2.65], "Zn54": [2.5, -4.74, -2.49], "Hf144": [3.06, -2.66, -4.67], "Hf177": [-0.32, -4.78, -4.63], "O70": [0.9, 4.59, -4.87], "O99": [4.47, -4.8, -1.78], "O224": [4.2, 3.29, -4.59], "O69": [3.39, -4.61, -4.42], "Hf171": [-3.72, -4.24, -4.57], "O184": [2.49, 3.35, -6.63], "Hf157": [0.68, 4.17, -7.07], "O75": [-3.3, -4.26, -6.53], "Hf153": [3.66, 5.02, -5.98], "O94": [-5.2, 5.44, -4.63], "O115": [2.14, -5.19, -7.05], "Hf163": [-2.46, 5.22, -7.59], "Hf159": [-4.73, -3.29, -7.63], "O200": [4.59, -4.41, -7.15], "O194": [5.11, 4.01, -7.06]}}, "higher_forms_without_the_electronic_search": {"r²SCAN": [{"eV_higher": 0.24, "net_spin_moment_mu_B": 1, "new_bonds_angstrom": {"Zn57–O264": 2.27, "O141–Hf171": 2.23, "Hf160–O264": 2.03, "Hf171–O227": 2.77, "Hf180–O264": 2.05}, "broken_bonds_angstrom": {"O141–Hf160": 3.77}}]}}, {"charge": "−2", "formation_energy_eV": {"HSE06": 4.85, "HISS": 5.67, "r²SCAN": 2.78}, "in_HSE06": {"net_spin_moment_mu_B": 0, "atoms": [{"atom": "O264", "bonds_angstrom": {"Zn58": 1.943, "Hf183": 1.945, "Hf160": 2.082}, "bond_angles_degrees": [100.9, 120.1, 124.6], "iao_charge": -0.87}, {"atom": "Zn54", "bonds_angstrom": {"O120": 1.91, "O255": 1.97, "O260": 2.12, "O99": 2.126, "O69": 2.183}, "iao_charge": 1.51, "iao_charge_in_the_clean_stack": 1.54}, {"atom": "O206", "bonds_angstrom": {"Hf177": 2.01, "Hf160": 2.113, "Hf144": 2.123}, "bond_angles_degrees": [92.6, 113.9, 144.7], "iao_charge": -0.75, "iao_charge_in_the_clean_stack": -0.89}, {"atom": "Zn58", "bonds_angstrom": {"O264": 1.943, "O197": 1.945, "O90": 1.968, "O223": 2.005}, "bond_angles_degrees": [78.5, 102.2, 106.3, 119.1, 119.3, 129.7], "iao_charge": 1.49, "iao_charge_in_the_clean_stack": 1.48}, {"atom": "O120", "bonds_angstrom": {"Zn54": 1.91, "Hf160": 2.163, "Hf144": 2.212, "Hf183": 2.284}, "bond_angles_degrees": [88.6, 88.9, 93.2, 95.1, 129.5, 141.1], "iao_charge": -0.94, "iao_charge_in_the_clean_stack": -0.94}, {"atom": "O70", "bonds_angstrom": {"Hf177": 2.049, "Hf151": 2.135, "Hf157": 2.239}, "bond_angles_degrees": [102.6, 105.9, 143.2], "iao_charge": -0.81, "iao_charge_in_the_clean_stack": -0.83}, {"atom": "Hf153", "bonds_angstrom": {"O115": 2.016, "O69": 2.059, "O194": 2.066, "O184": 2.135, "O200": 2.172, "O224": 2.256, "O94": 2.606}, "iao_charge": 1.54, "iao_charge_in_the_clean_stack": 1.52}, {"atom": "O75", "bonds_angstrom": {"Hf171": 2.018, "Hf163": 2.023, "Hf159": 2.043}, "bond_angles_degrees": [112.1, 112.3, 126.9], "iao_charge": -0.73, "iao_charge_in_the_clean_stack": -0.8}], "new_bonds_angstrom": {"Zn51–O93": 2.28, "Zn54–O120": 1.91, "Zn58–O264": 1.94, "O82–Hf176": 2.39, "O94–Hf153": 2.61, "O120–Hf144": 2.21, "O133–Hf144": 2.22, "Hf160–O264": 2.08, "Hf171–O227": 2.25, "Hf183–O264": 1.95}, "broken_bonds_angstrom": {"Zn54–O206": 3.02, "Zn58–O120": 3.54, "O70–Hf153": 3.01, "O75–Hf165": 3.21, "O119–Hf171": 3.32, "Hf144–O200": 3.44, "Hf144–O247": 3.21, "Hf160–O227": 3.18}, "largest_move_of_a_host_atom_angstrom": {"within 5 Å": 1.54, "beyond": 0.81}, "localised_orbitals": [{"eV": 0.78, "spin": "both", "filling": 1.0, "share_on_the_near_atoms": 0.54, "largest_shares": {"O264": 0.19, "O197": 0.18, "O120": 0.1, "O226": 0.07}}], "included_correction_for_periodic_images_eV": -0.04, "near_atoms_angstrom": {"O197": [-0.04, 0.27, 0.2], "Zn58": [0.57, -1.57, 0.27], "Zn51": [-1.25, 0.52, 1.7], "O264": [1.3, -0.99, -1.43], "Hf148": [-1.06, 1.35, -1.45], "In18": [1.34, 1.71, 0.64], "O188": [-2.21, -0.25, -0.9], "O226": [-1.58, 2.25, 0.54], "O223": [1.75, -1.57, 1.9], "O252": [0.39, 1.21, 2.74], "O214": [-0.58, 0.06, -3.03], "O257": [3.09, 0.69, 0.14], "O193": [-2.46, -0.98, 1.82], "O90": [-0.47, -3.24, 0.35], "Hf160": [0.53, -1.75, -3.21], "O141": [-1.0, -2.75, -2.3], "Hf183": [3.2, -0.91, -1.85], "O120": [2.26, -2.87, -2.56], "Hf151": [1.07, 3.65, -2.96], "O206": [1.01, -3.26, -4.6], "O255": [2.88, 4.3, -2.48], "Zn54": [2.51, -4.76, -2.46], "O260": [0.47, -5.29, -2.65], "Hf144": [3.06, -2.74, -4.62], "Hf177": [-0.3, -4.79, -4.62], "O70": [0.91, 4.57, -4.88], "O99": [4.52, -4.82, -1.76], "O224": [4.21, 3.3, -4.6], "Hf171": [-3.68, -4.25, -4.57], "O69": [3.45, -4.7, -4.44], "O184": [2.49, 3.32, -6.64], "Hf157": [0.68, 4.14, -7.07], "O75": [-3.3, -4.29, -6.55], "Hf153": [3.67, 4.98, -6.0], "O94": [-5.15, 5.42, -4.64], "O115": [2.15, -5.22, -7.06], "Hf163": [-2.45, 5.19, -7.59], "Hf159": [-4.72, -3.31, -7.63], "O194": [5.12, 3.98, -7.08], "O200": [4.6, -4.44, -7.17]}}, "higher_forms_without_the_electronic_search": {"r²SCAN": [{"eV_higher": 0.68, "net_spin_moment_mu_B": 0, "new_bonds_angstrom": {"Zn57–O264": 2.28, "O141–Hf171": 2.06, "Hf160–O264": 1.97, "Hf171–O227": 2.75, "Hf180–O264": 2.03}, "broken_bonds_angstrom": {"Ga3–O67": 2.75, "O94–Hf178": 3.11, "O141–Hf160": 3.84}}]}}], "agreement_of_the_functionals": {"formation_energies_of_one_sign": "3 of 5"}, "run_times": ["r²SCAN relaxation in our DFT code, 41 runs (263 to 264 atoms): 108 to 3,409 s each on 16 vCPUs (AMD EPYC, AMD EPYC 9755, Intel Xeon, Intel Xeon 6975P-C).", "search of the defect's forms with the learned potential PET-MAD, 2 runs (264 atoms): 542 to 733 s each on 16 vCPUs (AMD EPYC, Intel Xeon).", "r²SCAN single point with a search for lower states in our DFT code, 7 runs (263 to 264 atoms): 173 to 633 s each on 32 vCPUs (AMD EPYC, Intel Xeon).", "r²SCAN rough single points on the proposed forms in our DFT code, 8 runs (264 atoms): 217 to 620 s each on 16 vCPUs (AMD EPYC, AMD EPYC 9755, Intel Xeon).", "relaxations with a learned potential, and not DFT, 8 runs (264 atoms): 9 to 18 s each on one shared H100.", "HSE06 relaxation in our DFT code, 2 runs (263 to 526 atoms): 42 to 44 s each on one H200.", "HSE06 single point with a search for lower states in our DFT code (263 atoms): 1,211 s on 32 vCPUs (AMD EPYC).", "HSE06 relaxation in our DFT code, 7 runs (264 atoms): 583 to 4,816 s each on 32 vCPUs (AMD EPYC, Intel Xeon).", "HSE06 relaxation in our DFT code, 6 runs (264 to 527 atoms): 28 to 217 s each on one H100.", "HSE06 single point with a search for lower states in our DFT code, 8 runs (264 atoms): 64 to 174 s each on one H100.", "HISS single point with a search for lower states in our DFT code, 5 runs (264 atoms): 82 to 96 s each on one H100.", "HISS single point with a search for lower states in our DFT code (263 atoms): 1,617 s on 32 vCPUs (AMD EPYC).", "TASK single point with a search for lower states in our DFT code, 5 runs (264 atoms): 20 to 23 s each on one H100.", "TASK single point with a search for lower states in our DFT code (263 atoms): 174 s on 32 vCPUs (AMD EPYC).", "r²SCAN relaxation in our DFT code (263 atoms): 20 s on one H100."]}